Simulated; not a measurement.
{"material": "amorphous SiO₂/largely crystalline HfO₂ with an oxide layer of 75% Mg and 25% La", "family": "dipole layers between amorphous silica and largely crystalline hafnia", "design": {"dopant": "La", "codopant": "Mg", "share": 75}, "added_cations_1e14_per_cm2": {"La": 1.81, "Mg": 5.44}, "method": "Learned potentials made this structure. NEP89 quenched the two films, and PET-MAD relaxed them, and then, with every mass set to 25 u, melted the middle of the stack at 5000 K, held it at 3200 K for 4.5 ps, cooled it to 1400 K in 9 ps and then to 100 K, and relaxed it. r²SCAN at 500 eV (PAW, Γ point, dipole correction) then relaxed it for up to 12 steps, towards 0.12 eV/Å. Atoms tagged 0 stayed where the potentials put them, and those tagged 2 moved as one body. The undoped stacks' and crystalline oxides' values were calculated beforehand in the DFT code, with the same PAW files. A threshold shift is the vacuum step of a blank, which is the same stack with a layer of HfO₂, less this stack's.", "check_against_measurements": "This method missed its check: for six elements, differences between mean shifts were 0.32 V off, where 0.25 was allowed and predicting no change gives 0.44. That supports a large change's direction, and not its size. The other quantities are unchecked.", "limits": "There is no silicon channel, gate metal or fixed charge, and the layer was put at the interface by hand. The potentials have no explicit long-range electrostatics. PET-MAD's energies favour large dipoles more than r²SCAN's do, so it probably exaggerates differences between layers. The slab's free faces can set its gap. The melt's height is fixed by an assumed volume for each oxide, which the added thickness mostly repeats.", "note": "This is one small glass. Its step scatters from glass to glass by 0.6 to 1.2 V, depending on the layer, so only the mean of many is a prediction. A state's shares are as the DFT code divides it among the atoms, and another division would give other shares.", "zero_of_the_shifts": "The blank only adds HfO₂ to HfO₂, which should shift nothing, yet its vacuum step lies 0.26 ± 0.05 V from that of the stack with no layer, for an unknown cause. So the zero of these shifts is unsure by about that much, and those from the blank were mostly more negative than the measured ones.", "threshold_shift_of_all_cells_V": {"mean": -0.414, "standard_error": 0.083, "cells": 127, "mean_from_the_stack_with_no_layer": -0.152}, "r2SCAN": {"vacuum_step_hafnia_less_silica_eV": -1.168, "slab_gap_eV": 4.035, "highest_filled_state_shares": {"Si": 0.0, "O": 0.92, "Hf": 0.07, "Mg": 0.01, "La": 0.0}, "lowest_empty_state_shares": {"Si": 0.0, "O": 0.05, "Hf": 0.01, "Mg": 0.0, "La": 0.94}, "threshold_shift_V": -0.458, "largest_force_left_eV_per_angstrom": 0.058, "dopants": {"La": {"effective_coordination_number": 5.31, "oxygen_bond_angstrom": 2.439, "share_of_its_oxygens_on_Si": 0.5, "share_of_its_oxygens_on_Hf": 0.67}, "Mg": {"effective_coordination_number": 4.41, "oxygen_bond_angstrom": 2.03, "share_of_its_oxygens_on_Si": 0.48, "share_of_its_oxygens_on_Hf": 0.68}}, "Si_O_Si_bridges": 37, "oxygens_on_one_Si": 22, "O_O_bonds": 0}, "structure_from_the_learned_potentials": {"cell_angstrom": [10.5, 10.5, 28.0], "elements": "Si Si O O Si O O Si O Si Si Si O O O O Si Si O O O O Si O O O O O Si O Si O O O O O Si O Si O Si O O O O O O O O O Si O Si Si Si Si O Si O O O O O Si Si O O O O O O Si O O O O O O Hf O O O O O Hf O O Hf O Hf O O Hf O O O Hf Hf O Hf Hf O O Hf O O O O Hf Hf O Hf Hf Hf O O O O Hf O O O O O O O Hf O Hf Hf O O Hf O O O O Hf Hf Hf O Hf O O Mg O Mg Mg O Mg La Mg O O O O O O Mg La O", "tags": "10011110111001011101001010100101101010011100011111101000111000010011101011221221211222222111112112122221121222212121111222111111212221212121112211111111111111111", "positions_angstrom": [[10.049, 4.867, 15.856], [10.06, 7.42, 6.128], [2.42, 7.739, 7.266], [3.792, 7.837, 9.488], [9.987, 0.623, 15.842], [0.732, 3.343, 9.477], [5.951, 6.036, 9.507], [6.4, 3.985, 6.674], [5.462, 10.129, 10.166], [2.445, 10.428, 11.851], [6.814, 2.567, 11.587], [7.18, 6.887, 5.822], [9.618, 8.591, 7.18], [5.227, 2.512, 12.118], [2.889, 2.609, 8.19], [0.432, 9.538, 9.586], [0.703, 3.601, 11.097], [7.193, 4.946, 9.38], [6.654, 5.325, 5.732], [8.291, 6.547, 12.078], [2.307, 5.9, 5.471], [6.117, 7.909, 5.091], [4.734, 6.774, 10.309], [0.992, 3.598, 6.665], [4.25, 4.127, 9.757], [8.722, 7.001, 5.262], [10.365, 4.992, 11.395], [6.251, 1.048, 8.238], [8.091, 9.01, 7.545], [10.258, 6.564, 15.566], [3.432, 8.661, 8.117], [2.233, 0.641, 10.41], [2.63, 1.13, 12.885], [0.709, 1.144, 8.112], [7.06, 3.88, 10.63], [4.889, 4.062, 7.244], [9.36, 6.183, 10.956], [2.571, 5.163, 7.945], [4.986, 8.916, 5.716], [6.038, 5.611, 13.335], [1.519, 0.103, 9.045], [9.189, 9.716, 11.763], [0.806, 8.001, 5.224], [0.138, 6.085, 6.889], [6.625, 2.439, 6.093], [5.653, 7.798, 11.31], [7.321, 1.306, 10.638], [10.428, 7.429, 10.94], [0.162, 2.445, 12.1], [8.578, 5.789, 9.605], [5.022, 5.815, 14.572], [2.778, 10.134, 8.109], [10.44, 9.078, 11.083], [1.266, 2.675, 7.999], [3.678, 4.028, 8.311], [6.469, 0.862, 6.614], [3.786, 6.103, 11.429], [5.313, 9.397, 11.568], [8.723, 4.229, 15.272], [7.447, 4.266, 7.874], [7.717, 10.283, 6.557], [4.834, 8.659, 7.322], [3.55, 8.438, 5.03], [6.797, 0.274, 9.52], [1.484, 5.181, 6.719], [7.299, 7.582, 7.307], [2.067, 3.992, 11.975], [7.825, 9.59, 9.05], [7.604, 2.272, 12.952], [5.354, 0.035, 5.689], [3.778, 9.502, 12.005], [2.321, 7.546, 5.652], [1.291, 9.28, 12.059], [6.385, 9.665, 12.733], [3.668, 4.376, 22.919], [6.114, 7.87, 22.967], [7.709, 0.886, 19.157], [6.433, 6.118, 21.155], [7.55, 0.871, 21.435], [7.785, 6.525, 17.14], [3.712, 6.115, 20.959], [8.071, 8.242, 14.339], [2.783, 7.856, 19.31], [8.967, 9.618, 20.958], [7.551, 4.37, 21.441], [8.921, 7.871, 22.916], [3.667, 0.871, 22.91], [2.302, 7.868, 21.437], [6.108, 0.866, 22.96], [3.943, 8.798, 15.641], [5.037, 9.212, 17.4], [4.82, 1.023, 18.426], [1.317, 7.601, 16.632], [7.671, 9.454, 17.134], [8.915, 0.873, 22.911], [0.71, 1.25, 15.007], [1.38, 2.578, 13.754], [10.215, 6.118, 22.544], [10.272, 7.656, 18.035], [2.302, 4.37, 21.441], [4.967, 9.616, 22.538], [6.432, 2.621, 21.153], [1.187, 9.619, 21.157], [9.04, 6.169, 18.81], [2.565, 6.127, 17.054], [6.112, 4.366, 22.97], [2.256, 7.909, 14.847], [8.961, 2.624, 20.959], [4.964, 6.117, 22.546], [2.298, 0.87, 21.439], [3.712, 2.626, 20.96], [3.577, 5.945, 18.848], [7.553, 7.868, 21.44], [4.601, 1.622, 13.988], [1.183, 6.118, 21.15], [2.357, 0.796, 19.292], [3.303, 2.983, 14.401], [5.378, 6.477, 18.241], [3.391, 2.614, 18.715], [8.919, 4.376, 22.916], [3.715, 9.616, 20.954], [1.182, 2.619, 21.149], [5.98, 1.557, 15.41], [7.807, 4.538, 19.198], [4.84, 4.083, 18.598], [2.406, 4.365, 19.388], [8.748, 8.047, 16.082], [5.366, 4.873, 15.831], [10.214, 9.618, 22.546], [6.51, 0.844, 17.393], [0.864, 7.866, 22.966], [0.858, 0.87, 22.968], [4.964, 2.619, 22.545], [7.163, 2.78, 17.288], [0.862, 4.366, 22.967], [10.022, 4.823, 17.516], [3.671, 7.869, 22.909], [3.542, 9.749, 18.769], [10.213, 2.619, 22.543], [6.388, 4.72, 17.578], [4.068, 10.357, 14.655], [6.877, 7.421, 13.043], [6.438, 9.617, 21.147], [8.961, 6.121, 20.958], [6.5, 8.013, 18.027], [2.728, 2.897, 17.017], [8.68, 2.683, 18.622], [8.189, 0.282, 13.015], [10.262, 9.47, 16.141], [2.825, 4.381, 15.818], [9.591, 9.896, 18.768], [3.99, 4.06, 11.584], [2.464, 9.234, 17.1], [0.887, 4.273, 15.026], [5.28, 7.456, 14.807], [7.89, 7.82, 19.388], [9.741, 1.275, 17.33], [3.468, 5.571, 14.221], [7.727, 2.602, 14.945], [1.945, 6.543, 12.826], [8.659, 0.785, 14.932]]}, "structure_after_r2SCAN": {"cell_angstrom": [10.5, 10.5, 28.0], "elements": "Si Si O O Si O O Si O Si Si Si O O O O Si Si O O O O Si O O O O O Si O Si O O O O O Si O Si O Si O O O O O O O O O Si O Si Si Si Si O Si O O O O O Si Si O O O O O O Si O O O O O O Hf O O O O O Hf O O Hf O Hf O O Hf O O O Hf Hf O Hf Hf O O Hf O O O O Hf Hf O Hf Hf Hf O O O O Hf O O O O O O O Hf O Hf Hf O O Hf O O O O Hf Hf Hf O Hf O O Mg O Mg Mg O Mg La Mg O O O O O O Mg La O", "tags": "10011110111001011101001010100101101010011100011111101000111000010011101011221221211222222111112112122221121222212121111222111111212221212121112211111111111111111", "positions_angstrom": [[10.281, 4.923, 15.641], [10.06, 7.42, 6.128], [2.42, 7.739, 7.266], [3.821, 7.823, 9.464], [10.194, 0.642, 15.717], [0.733, 3.357, 9.446], [6.013, 6.036, 9.49], [6.4, 3.985, 6.674], [5.463, 10.194, 10.164], [2.484, 10.394, 11.811], [6.92, 2.569, 11.518], [7.18, 6.887, 5.822], [9.618, 8.591, 7.18], [5.33, 2.503, 11.98], [2.889, 2.609, 8.19], [0.44, 9.525, 9.565], [0.757, 3.59, 11.061], [7.263, 4.967, 9.362], [6.654, 5.325, 5.732], [8.399, 6.566, 12.018], [2.307, 5.9, 5.471], [6.117, 7.909, 5.091], [4.784, 6.77, 10.276], [0.992, 3.598, 6.665], [4.267, 4.163, 9.746], [8.722, 7.001, 5.262], [10.405, 4.96, 11.375], [6.251, 1.048, 8.238], [8.091, 9.01, 7.545], [10.496, 6.61, 15.309], [3.432, 8.661, 8.117], [2.244, 0.628, 10.388], [2.786, 1.1, 12.808], [0.709, 1.144, 8.112], [7.187, 3.899, 10.606], [4.889, 4.062, 7.244], [9.451, 6.172, 10.9], [2.571, 5.163, 7.945], [4.986, 8.916, 5.716], [6.182, 5.625, 13.125], [1.518, 0.1, 9.035], [9.163, 9.628, 11.708], [0.806, 8.001, 5.224], [0.138, 6.085, 6.889], [6.625, 2.439, 6.093], [5.73, 7.824, 11.232], [7.429, 1.311, 10.575], [10.534, 7.404, 10.891], [0.269, 2.408, 12.054], [8.66, 5.811, 9.543], [5.218, 5.787, 14.4], [2.778, 10.134, 8.109], [10.465, 9.052, 11.059], [1.266, 2.675, 7.999], [3.678, 4.028, 8.311], [6.469, 0.862, 6.614], [3.853, 6.124, 11.414], [5.318, 9.395, 11.524], [8.946, 4.266, 15.102], [7.447, 4.266, 7.874], [7.717, 10.283, 6.557], [4.834, 8.659, 7.322], [3.55, 8.438, 5.03], [6.818, 0.28, 9.51], [1.484, 5.181, 6.719], [7.299, 7.582, 7.307], [2.138, 3.994, 11.894], [7.815, 9.571, 9.049], [7.667, 2.251, 12.905], [5.354, 0.035, 5.689], [3.766, 9.391, 11.914], [2.321, 7.546, 5.652], [1.274, 9.32, 12.063], [6.381, 9.718, 12.685], [3.922, 4.342, 22.717], [6.367, 7.836, 22.764], [7.923, 0.857, 18.984], [6.687, 6.084, 20.952], [7.804, 0.836, 21.232], [8.041, 6.525, 16.927], [3.966, 6.081, 20.756], [8.195, 8.353, 14.19], [3.025, 7.814, 19.11], [9.221, 9.584, 20.756], [7.805, 4.335, 21.238], [9.175, 7.837, 22.713], [3.921, 0.837, 22.708], [2.556, 7.833, 21.234], [6.362, 0.832, 22.757], [4.154, 8.785, 15.485], [5.282, 9.202, 17.211], [5.047, 0.995, 18.249], [1.564, 7.567, 16.498], [7.902, 9.444, 16.964], [9.169, 0.838, 22.709], [0.906, 1.296, 14.906], [1.583, 2.583, 13.629], [10.469, 6.084, 22.341], [10.501, 7.664, 17.846], [2.556, 4.336, 21.238], [5.22, 9.582, 22.336], [6.686, 2.586, 20.95], [1.441, 9.585, 20.954], [9.281, 6.163, 18.608], [2.834, 6.104, 16.87], [6.366, 4.331, 22.768], [2.465, 7.899, 14.705], [9.214, 2.59, 20.756], [5.218, 6.083, 22.344], [2.552, 0.836, 21.237], [3.965, 2.592, 20.758], [3.841, 5.907, 18.659], [7.807, 7.834, 21.238], [4.809, 1.605, 13.854], [1.437, 6.084, 20.947], [2.586, 0.76, 19.094], [3.536, 3.01, 14.198], [5.645, 6.44, 18.052], [3.609, 2.583, 18.5], [9.173, 4.342, 22.714], [3.969, 9.582, 20.752], [1.436, 2.585, 20.947], [6.147, 1.515, 15.3], [8.073, 4.509, 18.982], [5.076, 4.042, 18.361], [2.654, 4.336, 19.183], [8.979, 8.071, 15.874], [5.639, 4.824, 15.621], [10.468, 9.584, 22.343], [6.733, 0.786, 17.213], [1.117, 7.832, 22.764], [1.112, 0.836, 22.766], [5.218, 2.585, 22.343], [7.427, 2.745, 17.073], [1.116, 4.332, 22.764], [10.334, 4.915, 17.29], [3.925, 7.835, 22.706], [3.787, 9.734, 18.588], [10.467, 2.585, 22.341], [6.639, 4.686, 17.378], [4.241, 10.34, 14.51], [6.986, 7.48, 12.927], [6.692, 9.583, 20.944], [9.215, 6.086, 20.756], [6.75, 7.979, 17.818], [2.949, 2.851, 16.799], [8.89, 2.621, 18.467], [8.257, 0.255, 12.996], [10.479, 9.493, 15.967], [3.043, 4.37, 15.656], [9.841, 9.871, 18.589], [4.086, 4.08, 11.593], [2.691, 9.206, 16.944], [1.116, 4.338, 14.81], [5.487, 7.422, 14.675], [8.135, 7.794, 19.188], [9.996, 1.278, 17.217], [3.658, 5.562, 14.102], [7.91, 2.637, 14.879], [1.997, 6.504, 12.812], [8.837, 0.82, 14.856]]}, "run_times": ["melt and quench of 2 cells with the learned potential PET-MAD, 64 runs (161 atoms): 1,964 to 5,217 s each on 4 vCPUs (AMD EPYC, Intel Xeon).", "r²SCAN relaxation, 127 runs (161 atoms): 102 to 968 s each on 16 vCPUs (AMD EPYC, Intel Xeon).", "HSE06 single point, 4 runs (161 atoms): 380 to 702 s each on 16 vCPUs (AMD EPYC, Intel Xeon)."]}